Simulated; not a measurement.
{"formula": "Au7GaGe2", "space_group": "Cmmm", "property": "electric field gradients and quadrupole couplings", "method": {"name": "r²SCAN", "program": "dft", "known_error": "These runs use's own PAW data, which differ from the ground state's."}, "notes": ["The gradients are for atoms at rest. Vzz is the tensor's principal value of largest size. A coupling is the size of eQVzz/h, for the isotope's tabulated quadrupole moment Q (Stone, IAEA, INDC(NDS)-0833, 2021). A site's number counts its element's sites in the structure's order.", "Spin–orbit coupling is left out, which can move the gradients at and beside Au. In our tests it moved some heavy elements' by next to nothing, and Bi's in Bi₂Se₃ by over half."], "caution": "Some of these results are doubtful; see the notes after them.", "values": {"sites": {"Au1": {"Vzz_1e21_V_per_m2": 27.2, "asymmetry": 0.13, "Vzz_axis": "along c", "isotope": "197Au", "quadrupole_coupling_size_MHz": 360, "highest_NQR_line_MHz": 181}, "Au2": {"Vzz_1e21_V_per_m2": -16.3, "asymmetry": 0.89, "Vzz_axis": "along b", "isotope": "197Au", "quadrupole_coupling_size_MHz": 215, "highest_NQR_line_MHz": 121}, "Au3": {"Vzz_1e21_V_per_m2": -24.5, "asymmetry": 0.33, "Vzz_axis": "towards a neighbouring Au", "isotope": "197Au", "quadrupole_coupling_size_MHz": 324, "highest_NQR_line_MHz": 165}, "Ga": {"Vzz_1e21_V_per_m2": 5.66, "asymmetry": 0.17, "isotope": "69Ga", "quadrupole_coupling_size_MHz": 23.4, "highest_NQR_line_MHz": 11.8}, "Ge": {"Vzz_1e21_V_per_m2": 9.01, "asymmetry": 0.12, "isotope": "73Ge", "quadrupole_coupling_size_MHz": 42.7, "highest_NQR_line_MHz": 7.11}}}, "structure": {"cell": {"a": 7.374, "b": 16.217, "c": 3.263}, "sites": [["Au", "2a", 0, 0, 0], ["Au", "4j", 0, 0.2775, 0.5], ["Au", "8p", 0.1873, 0.3992, 0], ["Ga", "2c", 0.5, 0, 0.5], ["Ge", "4i", 0, 0.1623, 0]], "relaxed_in": "r²SCAN", "starting_structure": "a calculated one from the Alexandria database"}, "ground_state": {"method": "r²SCAN", "program": "dft", "energy_above_hull_meV_per_atom": 61, "magnetic_order": "none"}, "notes_on_the_results": {"notes": ["By Löwdin's projections in the DFT code, Au1's d orbitals hold 9.72 electrons, and dxy + dx²−y² − (dxz + dyz)/2 − dz² is −0.12, with z along the axis of Vzz; Au2's d orbitals hold 9.66 electrons, and dxy + dx²−y² − (dxz + dyz)/2 − dz² is +0.10, with z along the axis of Vzz; Au3's d orbitals hold 9.65 electrons, and dxy + dx²−y² − (dxz + dyz)/2 − dz² is +0.05, with z along the axis of Vzz. These counts move charge from anions to cations, so they compare only between sites with like neighbours, and to about 0.03 electron. A positive imbalance makes Vzz more positive, but uneven p orbitals, which aren't counted, often outweigh it.", "The gradient at Au1, Au2 and Au3 is less sure than the known error says. Those of linear gold(I) were 11 to 38% too small, and those of square-planar gold(III) up to 1.9 mm/s off, most of all where the measured one is near zero.", "At Ga and Ge, a coarser mesh of k-points may change the gradient by up to a quarter, or by 0.04 × 10²¹ V/m² where it is small.", "Where the asymmetry is near 1, Vzz's sign and axis say little."]}, "run_times": {"this_property": ["r²SCAN single point with electric field gradients (10 atoms, 1,950 k-points): 36 s on 16 vCPUs (Intel Xeon).", "r²SCAN single point with electric field gradients on a coarser k-mesh as a check (10 atoms, 1,008 k-points): 3.2 min on 4 vCPUs (Intel Xeon).", "r²SCAN single point (10 atoms, 440 k-points): 45 s on 4 vCPUs (AMD EPYC).", "Together these used 26 vCPU-minutes."]}}